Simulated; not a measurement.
{"formula": "Hf3VFe4", "space_group": "P4/mmm", "property": "Bader charges", "method": {"name": "r²SCAN, with Bader's analysis of the density", "program": "our DFT code", "known_error": "In our tests on over 100 crystals, our DFT code's and VASP's mean charges of an element differed by 0.01 e in the median, and by about 0.3 e at most, in perchlorates, where our DFT code's match a calculation with all the electrons."}, "notes": ["Sites are numbered by element in the order of the structure's list, and are given only where an element's atoms differ by 0.05 e or more.", "A Bader charge is not an oxidation state: in a salt it's usually smaller, and in an alloy it also counts how the atoms share the space.", "Our own script averages the atoms' charges, and gives any maximum of the density on a bond between two like atoms of a non-metal or metalloid to those atoms.", "Electrons between the atoms, as in an electride, count as an atom's unless the density has a maximum there.", "The values leave out spin–orbit coupling.", "The remaining notes are on the crystal's structure and ground state.", "r²SCAN puts the magnetic metals Cr, Fe and Co too low in energy beside many of their compounds, so one that has been made can seem unstable, most of all where that element is among its competing phases.", "r²SCAN can give a metal moments that are too large, or that the real one lacks, and can choose the wrong order."], "values": {"mean_charges_e": {"Hf": 1.25, "V": 0.78, "Fe": -1.14}, "charges_of_unlike_sites_e": {"Hf1": 1.29, "Hf2": 1.24, "Fe1": -1.33, "Fe2": -0.94}, "mean_basin_volumes_Å3": {"Hf": 14.0, "V": 11.5, "Fe": 16.7}}, "structure": {"cell": {"a": 3.096, "c": 12.54}, "sites": [["Hf", "1a", 0, 0, 0], ["Hf", "2g", 0, 0, 0.2521], ["V", "1b", 0, 0, 0.5], ["Fe", "2h", 0.5, 0.5, 0.1276], ["Fe", "2h", 0.5, 0.5, 0.39]], "relaxed_in": "r²SCAN", "starting_structure": "a guess, made by putting other elements into a known structure and scaling its cell"}, "ground_state": {"method": "r²SCAN", "program": "our DFT code", "energy_above_hull_meV_per_atom": 121, "magnetic_order": "ferrimagnetic"}, "run_times": {"this_property": ["Our DFT code, r²SCAN single point with Bader charges (8 atoms, 726 k-points, spin-polarised): 2.2 min on 4 vCPUs (AMD EPYC)."]}}